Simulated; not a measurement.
{"series": "Cd on Si's site in 3C-SiC, at each charge, as a scatterer of heat", "what_changes": "the charge", "about": "These values are gathered from the members' own records, and the series may have further members that aren't given here. A pair of members is compared in the methods that have both. The methods disagree on it if two put it in opposite orders, each by more than any stated margin, and it's otherwise too close to tell if one is within that margin. Signs are counted likewise. A percentage is null where the mean size is within the margin. Agreement between methods doesn't show that they're right.", "quantities": [{"quantity": "the thermal resistivity that 1e20 defects per cm³ add at 300 K, in m K/kW", "methods_and_checks": ["Each value is from VASP's force constants in that method, our T-matrix for one defect, and phono3py's Boltzmann equation, with our own sum over the three lowest branches. HSE06 and PBEsol take part of their force constants from r²SCAN, so the three aren't independent. Scattering by free carriers is left out, and for dopants that give them the measured added resistivity is typically four times r²SCAN's. For other impurities r²SCAN's is typically off by a factor of 1.6, either way. Both missed our pass mark of 1.5. Defects nearly always lower the conductivity, so the tally of signs says little here."], "members": [{"member": "a charge of +1", "r²SCAN": 3.68, "HSE06": 3.68, "PBEsol": 4.03}, {"member": "a charge of −2", "r²SCAN": 3.35, "HSE06": 3.33, "PBEsol": 3.65}], "agreement": {"all methods": {"on_each_member's_sign": {"agree": 2, "disagree": 0}, "on_each_pair's_order": {"agree": 1, "disagree": 0}}, "HSE06 against r²SCAN": {"on_each_member's_sign": {"agree": 2, "disagree": 0}, "on_each_pair's_order": {"agree": 1, "disagree": 0}, "mean_difference": -0.01, "mean_absolute_difference_as_percent_of_the_mean_size": 0.3, "mean_absolute_difference_in_changes_between_members_as_percent_of_their_mean_size": 6.1}, "PBEsol against r²SCAN": {"on_each_member's_sign": {"agree": 2, "disagree": 0}, "on_each_pair's_order": {"agree": 1, "disagree": 0}, "mean_difference": 0.325, "mean_absolute_difference_as_percent_of_the_mean_size": 9.2, "mean_absolute_difference_in_changes_between_members_as_percent_of_their_mean_size": 15.2}}}, {"quantity": "the fall in the conductivity, as a mean over directions, at 300 K with 1e20 defects per cm³, in per cent", "methods_and_checks": ["Each value is from VASP's force constants in that method, our T-matrix for one defect, and phono3py's Boltzmann equation, with our own sum over the three lowest branches. HSE06 and PBEsol take part of their force constants from r²SCAN, so the three aren't independent. Scattering by free carriers is left out, and for dopants that give them the measured added resistivity is typically four times r²SCAN's. For other impurities r²SCAN's is typically off by a factor of 1.6, either way. Both missed our pass mark of 1.5. Defects nearly always lower the conductivity, so the tally of signs says little here."], "members": [{"member": "a charge of +1", "r²SCAN": 63.7, "HSE06": 65.6, "PBEsol": 65.1}, {"member": "a charge of −2", "r²SCAN": 61.5, "HSE06": 63.3, "PBEsol": 62.8}], "agreement": {"margin": 1.0, "all methods": {"on_each_member's_sign": {"agree": 2, "disagree": 0}, "on_each_pair's_order": {"agree": 1, "disagree": 0}}, "HSE06 against r²SCAN": {"on_each_member's_sign": {"agree": 2, "disagree": 0}, "on_each_pair's_order": {"agree": 1, "disagree": 0}, "mean_difference": 1.85, "mean_absolute_difference_as_percent_of_the_mean_size": 3.0, "mean_absolute_difference_in_changes_between_members_as_percent_of_their_mean_size": 4.5}, "PBEsol against r²SCAN": {"on_each_member's_sign": {"agree": 2, "disagree": 0}, "on_each_pair's_order": {"agree": 1, "disagree": 0}, "mean_difference": 1.35, "mean_absolute_difference_as_percent_of_the_mean_size": 2.2, "mean_absolute_difference_in_changes_between_members_as_percent_of_their_mean_size": 4.5}}}, {"quantity": "the guest's mean stiffness against being moved alone, as a change in per cent from that of the atom that it replaces", "methods_and_checks": ["Each value is from VASP's force constants in that method, our T-matrix for one defect, and phono3py's Boltzmann equation, with our own sum over the three lowest branches. HSE06 and PBEsol take part of their force constants from r²SCAN, so the three aren't independent. Scattering by free carriers is left out, and for dopants that give them the measured added resistivity is typically four times r²SCAN's. For other impurities r²SCAN's is typically off by a factor of 1.6, either way. Both missed our pass mark of 1.5."], "members": [{"member": "a charge of +1", "r²SCAN": -53.0, "HSE06": -53.0, "PBEsol": -50.0}, {"member": "a charge of −2", "r²SCAN": -40.0, "HSE06": -40.0, "PBEsol": -39.0}], "agreement": {"margin": 2.0, "all methods": {"on_each_member's_sign": {"agree": 2, "disagree": 0}, "on_each_pair's_order": {"agree": 1, "disagree": 0}}, "HSE06 against r²SCAN": {"on_each_member's_sign": {"agree": 2, "disagree": 0}, "on_each_pair's_order": {"agree": 1, "disagree": 0}, "mean_difference": 0.0, "mean_absolute_difference_as_percent_of_the_mean_size": 0.0, "mean_absolute_difference_in_changes_between_members_as_percent_of_their_mean_size": 0.0}, "PBEsol against r²SCAN": {"on_each_member's_sign": {"agree": 2, "disagree": 0}, "on_each_pair's_order": {"agree": 1, "disagree": 0}, "mean_difference": 2.0, "mean_absolute_difference_as_percent_of_the_mean_size": 4.3, "mean_absolute_difference_in_changes_between_members_as_percent_of_their_mean_size": 15.4}}}]}